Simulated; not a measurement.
{"material": "amorphous SiO₂/largely crystalline HfO₂ with an oxide layer of 75% Pb and 25% Ce", "family": "dipole layers between amorphous silica and largely crystalline hafnia", "design": {"dopant": "Pb", "codopant": "Ce", "share": 25}, "added_cations_1e14_per_cm2": {"Ce": 1.81, "Pb": 5.44}, "method": "Learned potentials made this structure. NEP89 quenched the two films, and PET-MAD relaxed them, and then, with every mass set to 25 u, melted the middle of the stack at 5000 K, held it at 3200 K for 4.5 ps, cooled it to 1400 K in 9 ps and then to 100 K, and relaxed it. r²SCAN at 500 eV (PAW, Γ point, dipole correction) then relaxed it for up to 12 steps, towards 0.12 eV/Å. Atoms tagged 0 stayed where the potentials put them, and those tagged 2 moved as one body. The undoped stacks' and crystalline oxides' values were calculated beforehand in the DFT code, with the same PAW files. A threshold shift is the vacuum step of a blank, which is the same stack with a layer of HfO₂, less this stack's.", "check_against_measurements": "This method missed its check: for six elements, differences between mean shifts were 0.32 V off, where 0.25 was allowed and predicting no change gives 0.44. That supports a large change's direction, and not its size. The other quantities are unchecked. No measured shift was compared for Ce. No measured shift was compared for Pb.", "limits": "There is no silicon channel, gate metal or fixed charge, and the layer was put at the interface by hand. The potentials have no explicit long-range electrostatics. PET-MAD's energies favour large dipoles more than r²SCAN's do, so it probably exaggerates differences between layers. The slab's free faces can set its gap. The melt's height is fixed by an assumed volume for each oxide, which the added thickness mostly repeats.", "note": "This is one small glass. Its step scatters from glass to glass by 0.6 to 1.2 V, depending on the layer, so only the mean of many is a prediction. A state's shares are as the DFT code divides it among the atoms, and another division would give other shares.", "zero_of_the_shifts": "The blank only adds HfO₂ to HfO₂, which should shift nothing, yet its vacuum step lies 0.26 ± 0.05 V from that of the stack with no layer, for an unknown cause. So the zero of these shifts is unsure by about that much, and those from the blank were mostly more negative than the measured ones.", "threshold_shift_of_all_cells_V": {"mean": -0.707, "standard_error": 0.065, "cells": 122, "mean_from_the_stack_with_no_layer": -0.448}, "r2SCAN": {"vacuum_step_hafnia_less_silica_eV": -1.585, "slab_gap_eV": 1.214, "highest_filled_state_shares": {"O": 0.73, "Si": 0.02, "Hf": 0.03, "Pb": 0.23, "Ce": 0.0}, "lowest_empty_state_shares": {"O": 0.05, "Si": 0.0, "Hf": 0.0, "Pb": 0.0, "Ce": 0.95}, "threshold_shift_V": -0.06, "largest_force_left_eV_per_angstrom": 0.113, "dopants": {"Ce": {"effective_coordination_number": 4.56, "oxygen_bond_angstrom": 2.234, "share_of_its_oxygens_on_Si": 0.45, "share_of_its_oxygens_on_Hf": 0.55}, "Pb": {"effective_coordination_number": 3.5, "oxygen_bond_angstrom": 2.344, "share_of_its_oxygens_on_Si": 0.45, "share_of_its_oxygens_on_Hf": 0.65}}, "Si_O_Si_bridges": 41, "oxygens_on_one_Si": 14, "O_O_bonds": 0}, "structure_from_the_learned_potentials": {"cell_angstrom": [10.5, 10.5, 30.0], "elements": "O O O O O O Si Si Si O O O Si O Si Si Si Si O O O O O Si O O O Si O O Si O O O Si O O O Si O O Si O O O O O Si Si O Si O O O O O Si O O Si O Si O Si Si Si O O Si O O O O Hf Hf O Hf Hf O O Hf O O O Hf O O O O O O O Hf O Hf O O O O O Hf Hf O O O Hf Hf Hf O Hf O Hf O O O Hf O Hf O O O O O Hf O O O O O Hf O O Hf O Hf O O O Hf O O Hf Hf O O O Pb O O O Pb O Ce O O O Pb Pb Pb O Ce Pb", "tags": "110011000000110100011000011101011011011011000001000010111000010101010111122221121222212121222121212221222112111121121212212111122212111111112212111111111111111111", "positions_angstrom": [[6.614, 8.097, 15.071], [6.13, 5.26, 15.235], [2.245, 6.961, 6.179], [9.739, 0.756, 5.393], [2.087, 2.752, 11.844], [7.286, 9.848, 10.174], [4.377, 3.445, 6.961], [8.325, 4.834, 6.741], [2.793, 5.748, 7.108], [3.972, 4.904, 6.328], [1.731, 2.239, 9.031], [9.006, 8.667, 5.72], [5.524, 0.662, 12.207], [0.908, 7.815, 11.925], [6.05, 4.673, 8.969], [7.591, 9.169, 11.643], [5.438, 9.182, 6.797], [8.047, 7.608, 6.518], [8.058, 1.578, 7.163], [2.916, 4.552, 10.196], [3.315, 6.99, 11.051], [2.16, 9.079, 7.93], [0.265, 2.458, 6.969], [9.608, 6.411, 8.752], [4.755, 3.789, 8.521], [6.811, 3.89, 10.136], [9.041, 4.814, 16.616], [0.278, 9.274, 11.569], [3.973, 8.956, 6.122], [6.55, 4.238, 12.94], [6.451, 1.424, 7.041], [6.484, 1.943, 11.882], [2.239, 6.22, 13.439], [10.213, 9.863, 7.6], [9.843, 4.65, 11.245], [0.362, 3.926, 10.243], [1.187, 9.284, 5.522], [5.342, 5.892, 9.793], [5.739, 3.958, 14.383], [9.506, 5.06, 7.854], [9.381, 5.959, 10.323], [0.132, 4.862, 16.974], [5.422, 9.258, 8.44], [1.712, 4.614, 7.579], [3.032, 2.526, 6.847], [6.487, 8.022, 6.391], [5.645, 2.652, 6.329], [3.701, 5.939, 9.888], [9.346, 2.083, 6.303], [3.34, 6.514, 8.42], [2.411, 8.58, 6.394], [6.914, 4.845, 7.588], [6.663, 10.063, 12.718], [8.411, 7.38, 8.126], [0.525, 9.564, 10.018], [9.196, 9.457, 11.946], [1.852, 3.3, 10.355], [0.404, 7.352, 8.523], [8.251, 6.157, 5.804], [1.647, 2.975, 7.602], [6.047, 0.08, 6.237], [2.47, 7.4, 12.374], [5.942, 1.275, 8.574], [7.086, 3.415, 11.646], [10.173, 9.781, 5.979], [5.899, 10.398, 9.482], [8.738, 3.546, 5.819], [4.929, 0.166, 10.76], [0.667, 8.96, 8.544], [4.176, 4.028, 13.898], [0.024, 4.905, 12.689], [3.174, 8.699, 13.024], [3.092, 3.699, 18.574], [2.108, 4.51, 23.075], [9.105, 4.504, 23.081], [0.356, 0.368, 22.784], [0.361, 7.093, 24.176], [4.741, 1.334, 16.245], [7.385, 5.4, 19.459], [7.359, 5.619, 22.796], [10.483, 1.654, 20.799], [7.359, 0.37, 22.79], [5.61, 5.95, 24.607], [0.34, 3.09, 22.592], [3.857, 1.84, 24.176], [9.278, 4.436, 21.032], [2.106, 0.7, 24.593], [1.021, 8.762, 18.207], [5.604, 3.138, 24.561], [5.386, 7.037, 20.669], [2.116, 8.393, 24.54], [3.875, 8.342, 22.588], [0.352, 1.842, 24.175], [0.496, 3.304, 17.304], [3.866, 7.096, 24.176], [6.384, 0.187, 17.047], [9.111, 8.391, 24.553], [9.589, 7.229, 20.43], [2.112, 5.954, 24.599], [2.099, 3.14, 24.542], [5.611, 9.755, 23.072], [0.464, 5.596, 20.34], [9.107, 0.695, 24.601], [3.86, 0.37, 22.782], [5.616, 8.392, 24.551], [7.321, 7.247, 20.411], [7.548, 9.543, 15.874], [5.61, 4.504, 23.084], [0.99, 10.363, 12.512], [2.593, 10.416, 13.933], [4.239, 8.978, 18.698], [5.759, 10.402, 19.15], [5.602, 0.695, 24.599], [1.629, 1.769, 19.825], [1.976, 4.388, 21.002], [7.355, 1.842, 24.183], [9.036, 2.319, 19.625], [9.106, 9.754, 23.074], [5.228, 9.811, 20.964], [9.114, 5.948, 24.605], [3.865, 3.091, 22.595], [0.418, 5.609, 18.381], [3.863, 5.617, 22.791], [3.789, 8.196, 20.516], [7.104, 8.818, 19.274], [5.568, 4.187, 21.005], [4.08, 1.19, 18.183], [9.098, 3.138, 24.559], [7.353, 3.088, 22.598], [2.109, 9.759, 23.068], [8.857, 8.543, 16.895], [0.357, 5.616, 22.79], [0.081, 9.598, 16.628], [2.162, 9.596, 20.988], [0.526, 8.701, 20.175], [9.779, 10.262, 20.71], [4.323, 0.854, 13.253], [0.448, 0.842, 17.421], [2.092, 2.122, 17.751], [6.261, 1.923, 19.702], [0.355, 8.341, 22.59], [7.363, 7.095, 24.183], [7.407, 3.566, 20.369], [7.365, 8.34, 22.593], [7.295, 7.643, 11.916], [3.811, 10.191, 15.635], [9.877, 1.288, 13.36], [3.122, 2.47, 16.052], [9.148, 0.076, 15.235], [1.916, 7.107, 20.366], [0.004, 6.596, 14.108], [1.004, 5.232, 15.651], [3.861, 3.02, 20.264], [1.413, 1.659, 14.291], [8.7, 3.534, 11.642], [1.399, 9.217, 15.234], [5.703, 7.016, 13.345], [8.994, 2.222, 17.305], [3.177, 8.274, 16.821], [6.002, 2.561, 15.182], [2.159, 3.704, 13.881], [7.288, 6.179, 16.964]]}, "structure_after_r2SCAN": {"cell_angstrom": [10.5, 10.5, 30.0], "elements": "O O O O O O Si Si Si O O O Si O Si Si Si Si O O O O O Si O O O Si O O Si O O O Si O O O Si O O Si O O O O O Si Si O Si O O O O O Si O O Si O Si O Si Si Si O O Si O O O O Hf Hf O Hf Hf O O Hf O O O Hf O O O O O O O Hf O Hf O O O O O Hf Hf O O O Hf Hf Hf O Hf O Hf O O O Hf O Hf O O O O O Hf O O O O O Hf O O Hf O Hf O O O Hf O O Hf Hf O O O Pb O O O Pb O Ce O O O Pb Pb Pb O Ce Pb", "tags": "110011000000110100011000011101011011011011000001000010111000010101010111122221121222212121222121212221222112111121121212212111122212111111112212111111111111111111", "positions_angstrom": [[6.793, 8.287, 14.904], [6.18, 5.502, 15.052], [2.245, 6.961, 6.179], [9.739, 0.756, 5.393], [2.086, 2.753, 11.808], [7.328, 9.916, 10.14], [4.377, 3.445, 6.961], [8.325, 4.834, 6.741], [2.793, 5.748, 7.108], [3.972, 4.904, 6.328], [1.731, 2.239, 9.031], [9.006, 8.667, 5.72], [5.653, 0.776, 12.213], [0.977, 7.935, 11.863], [6.05, 4.673, 8.969], [7.656, 9.243, 11.602], [5.438, 9.182, 6.797], [8.047, 7.608, 6.518], [8.058, 1.578, 7.163], [2.964, 4.574, 10.228], [3.366, 7.074, 10.975], [2.16, 9.079, 7.93], [0.265, 2.458, 6.969], [9.608, 6.411, 8.752], [4.755, 3.789, 8.521], [6.898, 3.871, 10.047], [9.227, 5.114, 16.443], [0.313, 9.379, 11.522], [3.973, 8.956, 6.122], [6.663, 4.476, 12.756], [6.451, 1.424, 7.041], [6.599, 2.057, 11.901], [2.353, 6.43, 13.385], [10.213, 9.863, 7.6], [9.936, 4.73, 11.21], [0.425, 4.008, 10.182], [1.187, 9.284, 5.522], [5.368, 5.885, 9.803], [5.832, 4.209, 14.172], [9.506, 5.06, 7.854], [9.408, 6.022, 10.329], [0.316, 5.154, 16.796], [5.422, 9.258, 8.44], [1.712, 4.614, 7.579], [3.032, 2.526, 6.847], [6.487, 8.022, 6.391], [5.645, 2.652, 6.329], [3.733, 5.958, 9.88], [9.346, 2.083, 6.303], [3.34, 6.514, 8.42], [2.411, 8.58, 6.394], [6.914, 4.845, 7.588], [6.784, 10.166, 12.711], [8.411, 7.38, 8.126], [0.522, 9.642, 9.97], [9.248, 9.512, 11.923], [1.887, 3.324, 10.325], [0.404, 7.352, 8.523], [8.251, 6.157, 5.804], [1.647, 2.975, 7.602], [6.047, 0.08, 6.237], [2.558, 7.568, 12.278], [5.942, 1.275, 8.574], [7.19, 3.515, 11.575], [10.173, 9.781, 5.979], [5.91, 10.411, 9.478], [8.738, 3.546, 5.819], [5.005, 0.243, 10.802], [0.667, 8.96, 8.544], [4.292, 4.25, 13.621], [0.175, 4.994, 12.623], [3.275, 8.908, 12.816], [3.322, 4.095, 18.216], [2.422, 5.079, 22.729], [9.419, 5.073, 22.735], [0.67, 0.938, 22.437], [0.675, 7.662, 23.83], [4.848, 1.56, 15.873], [7.683, 5.95, 19.159], [7.673, 6.188, 22.45], [10.756, 2.186, 20.521], [7.673, 0.939, 22.444], [5.924, 6.519, 24.261], [0.654, 3.659, 22.246], [4.171, 2.41, 23.83], [9.586, 4.963, 20.688], [2.42, 1.27, 24.247], [1.244, 9.164, 17.923], [5.919, 3.707, 24.214], [5.708, 7.573, 20.394], [2.43, 8.962, 24.193], [4.189, 8.912, 22.242], [0.666, 2.411, 23.829], [0.666, 3.632, 17.234], [4.18, 7.665, 23.83], [6.515, 0.495, 16.666], [9.426, 8.96, 24.207], [9.886, 7.756, 20.133], [2.426, 6.523, 24.253], [2.414, 3.709, 24.196], [5.925, 10.324, 22.726], [0.751, 6.118, 20.021], [9.422, 1.264, 24.255], [4.174, 0.939, 22.435], [5.93, 8.961, 24.205], [7.629, 7.817, 20.094], [7.706, 9.816, 15.572], [5.925, 5.074, 22.738], [1.047, 10.506, 12.389], [2.639, 10.572, 13.791], [4.512, 9.405, 18.38], [5.982, 10.904, 18.79], [5.916, 1.264, 24.253], [1.898, 2.227, 19.562], [2.288, 4.927, 20.656], [7.669, 2.411, 23.837], [9.288, 2.797, 19.36], [9.421, 10.324, 22.728], [5.508, 10.372, 20.618], [9.428, 6.517, 24.259], [4.179, 3.66, 22.249], [0.675, 6.077, 18.066], [4.177, 6.186, 22.445], [4.084, 8.691, 20.204], [7.384, 9.357, 18.934], [5.863, 4.718, 20.658], [4.298, 1.583, 17.863], [9.412, 3.708, 24.213], [7.667, 3.657, 22.252], [2.423, 10.328, 22.722], [9.035, 8.854, 16.619], [0.671, 6.185, 22.444], [0.226, 9.925, 16.343], [2.474, 10.133, 20.65], [0.816, 9.227, 19.9], [10.047, 10.778, 20.429], [4.513, 1.001, 13.334], [0.657, 1.17, 17.151], [2.299, 2.435, 17.491], [6.522, 2.48, 19.29], [0.669, 8.91, 22.244], [7.677, 7.664, 23.836], [7.689, 4.103, 20.028], [7.679, 8.909, 22.247], [7.319, 7.723, 11.832], [3.728, 10.415, 15.552], [10.035, 1.567, 13.13], [3.273, 2.8, 15.748], [9.307, 0.377, 14.983], [2.211, 7.631, 20.052], [0.106, 6.771, 13.995], [1.176, 5.384, 15.442], [4.159, 3.548, 19.91], [1.502, 1.806, 14.223], [8.798, 3.624, 11.602], [1.447, 9.302, 14.963], [5.708, 7.225, 13.268], [9.164, 2.538, 17.073], [3.256, 8.482, 16.701], [6.143, 2.819, 14.936], [2.271, 3.905, 13.783], [7.438, 6.512, 16.7]]}, "run_times": ["melt and quench of 2 cells with the learned potential PET-MAD, 64 runs (162 atoms): 2,190 to 7,304 s each on 4 vCPUs (AMD EPYC, Intel Xeon).", "r²SCAN relaxation, 128 runs (162 atoms): 320 to 14,587 s each on 16 vCPUs (AMD EPYC, Intel Xeon).", "HSE06 single point, 3 runs (162 atoms): 591 to 923 s each on 16 vCPUs (AMD EPYC)."]}